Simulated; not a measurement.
{"formula": "NpTe2", "space_group": "P4/nmm", "property": "electric field gradients and quadrupole couplings", "method": {"name": "r²SCAN+rVV10", "program": "dft", "known_error": "In our tests on 74 crystals, none a known magnet or with a U, 83 quadrupole couplings lay typically 10% from the measured ones, but small ones can be far off, and in four salts with nearly degenerate d orbitals Fe's Mössbauer splittings were mostly 1.6 to 3 times too large."}, "notes": ["The gradients are for atoms at rest. Vzz is the tensor's principal value of largest size. A site's number counts its element's sites in the structure's order.", "Spin–orbit coupling is left out, which can move the gradients at and beside Np and Te. In our tests it moved some heavy elements' by next to nothing, and Bi's in Bi₂Se₃ by over half.", "The gradients are those of the magnetic state, whose order, uneven filling of the orbitals or slight distortion can give a site a gradient or an asymmetry that the structure's symmetry forbids. Where it makes a site's atoms differ, the largest is given.", "The remaining notes are on the crystal's structure and ground state.", "A partly filled 5f shell has several states in r²SCAN, and a calculation can end in one that is up to 0.1 eV per atom above the lowest, with another gap and another ranking of the magnetic orders. In our tests, r²SCAN's volumes for metals with moments on uranium, plutonium or americium ran from 6% too small to 15% too large.", "The ground state's moments on neptunium are the spins alone, without the orbital moments that spin–orbit coupling brings. The real moments on neptunium, and their order, may be quite different, and in many such metals they vanish.", "DFT can miss strong correlation in the 5f bands of neptunium, so the real states at the Fermi level may be quite different.", "r²SCAN+rVV10 can give a metal moments that are too large, or that the real one lacks, and can choose the wrong order."], "caution": "The crystal's structure or ground state is in some doubt; see the notes after the results.", "values": {"sites": {"Np": {"Vzz_1e21_V_per_m2": null}, "Te1": {"Vzz_1e21_V_per_m2": -31.3, "asymmetry": 0.23, "Vzz_axis": "along c"}, "Te2": {"Vzz_1e21_V_per_m2": -7.68, "asymmetry": 0.21, "Vzz_axis": "along c (towards a neighbouring Np)"}}}, "structure": {"origin_choice": 2, "cell": {"a": 4.472, "c": 8.99}, "sites": [["Np", "2c", 0.25, 0.25, 0.2716], ["Te", "2a", 0.75, 0.25, 0], ["Te", "2c", 0.25, 0.25, 0.6336]], "relaxed_in": "r²SCAN+rVV10", "starting_structure": "a calculated one from the Materials Project"}, "ground_state": {"method": "r²SCAN+rVV10", "program": "dft", "energy_above_hull_meV_per_atom": 0, "magnetic_order": "ferromagnetic", "kind_of_order_is_decided_in_this_method": false}, "notes_on_the_results": {"notes": ["In 10²¹ V/m², Vzz comes out as −6.67 (asymmetry 0.39) at Np. That isn't given as a value, since the f shell may be partly filled, and this calculation can't be relied on for which of its orbitals are filled.", "By Löwdin's projections, Te1's p orbital along the axis of Vzz holds 1.52 electrons, and the two across it 1.30 each on average; Te2's p orbital along the axis of Vzz holds 1.53 electrons, and the two across it 1.48 each on average. These counts move charge from anions to cations, so they compare only between sites with like neighbours, and to about 0.03 electron. In our tests such counts followed large changes of a gradient, but not always those of about 10%.", "The remaining notes are on the crystal's structure and ground state.", "The magnetic order is undecided, since an order that lay near or below parallel spins in rougher runs has no final run on this structure.", "A distortion to a lower symmetry strains the crystal by up to 0.7%, which is averaged out in the structure that is given."]}, "run_times": {"this_property": ["r²SCAN+rVV10 single point with electric field gradients, 2 runs (12 atoms, spin-polarised): 2.9 min (500 k-points) and 2.9 min (270 k-points) on 16 vCPUs (AMD EPYC).", "r²SCAN+rVV10 single point (12 atoms, 252 k-points, spin-polarised): 2.5 min on 16 vCPUs (AMD EPYC).", "Together these used 2.2 vCPU-hours."]}}